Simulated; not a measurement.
{"formula": "Ba3Ag2Sn4", "space_group": "C2/m", "property": "Bader charges", "method": {"name": "r²SCAN, with Bader's analysis of the density", "program": "our DFT code", "known_error": "In our tests on over 100 crystals, our DFT code's and VASP's mean charges of an element differed by 0.01 e in the median, and by about 0.3 e at most, in perchlorates, where our DFT code's match a calculation with all the electrons."}, "notes": ["A Bader charge is not an oxidation state: in a salt it's usually smaller, and in an alloy it also counts how the atoms share the space.", "Our own script averages the atoms' charges, and gives any maximum of the density on a bond between two like atoms of a non-metal or metalloid to those atoms.", "Electrons between the atoms, as in an electride, count as an atom's unless the density has a maximum there.", "The values leave out spin–orbit coupling."], "caution": "The crystal's structure or ground state is in some doubt; see the notes after the results.", "structure": {"cell": {"a": 13.167, "b": 4.779, "c": 9.793, "beta": 98.58}, "sites": [["Ba", "2a", 0, 0, 0], ["Ba", "4i", 0.3341, 0, 0.3356], ["Ag", "4i", 0.3926, 0, 0.7183], ["Sn", "4i", 0.0554, 0, 0.3865], ["Sn", "4i", 0.2808, 0, 0.9336]], "relaxed_in": "r²SCAN", "starting_structure": "a calculated one from the Alexandria database"}, "values": {"mean_charges_e": {"Ba": 1.3, "Ag": -0.6, "Sn": -0.68}, "mean_basin_volumes_Å3": {"Ba": 30.4, "Ag": 30.2, "Sn": 38.2}}, "ground_state": {"method": "r²SCAN", "program": "our DFT code", "energy_above_hull_meV_per_atom": 14, "magnetic_order": "none"}, "notes_on_the_results": {"notes": ["The remaining notes are on the crystal's structure and ground state.", "The crystal's relaxation moved far from the starting structure."]}, "run_times": {"this_property": ["Our DFT code, r²SCAN single point with Bader charges (9 atoms, 375 k-points): 16 s on 16 vCPUs (AMD EPYC)."]}}